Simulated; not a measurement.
{"formula": "Pt5Cu2", "space_group": "C2/c", "property": "Bader charges", "method": {"name": "r²SCAN, with Bader's analysis of the density", "program": "our DFT code", "known_error": "In our tests on over 100 crystals, our DFT code's and VASP's mean charges of an element differed by 0.01 e in the median, and by about 0.3 e at most, in perchlorates, where our DFT code's match a calculation with all the electrons."}, "notes": ["Sites are numbered by element in the order of the structure's list, and are given only where an element's atoms differ by 0.05 e or more.", "A Bader charge is not an oxidation state: in a salt it's usually smaller, and in an alloy it also counts how the atoms share the space.", "Our own script averages the atoms' charges, and gives any maximum of the density on a bond between two like atoms of a non-metal or metalloid to those atoms.", "Electrons between the atoms, as in an electride, count as an atom's unless the density has a maximum there.", "The values leave out spin–orbit coupling."], "values": {"mean_charges_e": {"Pt": -0.17, "Cu": 0.43}, "charges_of_unlike_sites_e": {"Pt1": -0.24, "Pt2": -0.19, "Pt3": -0.12}, "mean_basin_volumes_Å3": {"Pt": 16.0, "Cu": 10.2}}, "structure": {"cell": {"a": 12.272, "b": 4.669, "c": 7.033, "beta": 91.99}, "sites": [["Pt", "4e", 0, 0.1654, 0.25], ["Pt", "8f", 0.1372, 0.1694, 0.9645], ["Pt", "8f", 0.2131, 0.3344, 0.3194], ["Cu", "8f", 0.0688, 0.3358, 0.6073]], "relaxed_in": "r²SCAN", "starting_structure": "a calculated one from the Alexandria database"}, "ground_state": {"method": "r²SCAN", "program": "our DFT code", "energy_above_hull_meV_per_atom": 78, "magnetic_order": "none"}, "run_times": {"this_property": ["Our DFT code, r²SCAN single point with Bader charges (14 atoms, 480 k-points): 35 s on 16 vCPUs (Intel Xeon)."]}}